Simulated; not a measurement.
{"formula": "CsC3N3Se3", "space_group": "C2/c", "property": "band gap", "method": {"name": "HSE06, without phonons or spin–orbit coupling, but for the values that name the coupling", "program": "dft", "known_error": "In our tests on 150 semiconductors to which it gave 1 to 4 eV, HSE06 missed the measured gap by 0.3 eV on average, and was up to about 1 eV too narrow in ionic ones."}, "notes": ["HSE06's band edges were sought on its k-mesh, at points where the ground state's bands lie at or near their edges, and where its own levels pointed to a narrower gap. So a place that symmetry doesn't fix is usually taken from those bands, and is only rough.", "Coordinates of k are in the reciprocal axes of the conventional cell."], "structure": {"cell": {"a": 7.797, "b": 22.32, "c": 5.199, "beta": 93.12}, "sites": [["Cs", "4e", 0, 0.2219, 0.25], ["C", "4e", 0, 0.639, 0.25], ["C", "8f", 0.2156, 0.1235, 0.8192], ["N", "4e", 0, 0.6911, 0.25], ["N", "8f", 0.2314, 0.1684, 0.7084], ["Se", "4e", 0, 0.5574, 0.25], ["Se", "8f", 0.1846, 0.0574, 0.0126]], "relaxed_in": "r²SCAN+rVV10", "starting_structure": "a calculated one from the Materials Project"}, "values": {"band_gap_eV": 2.34, "gap_type": "indirect, but nearly direct", "valence_top_at": "near k = (0.16, 0.09, 0.49)", "conduction_bottom_at": "zone-boundary point k = (0.5, 0.5, 0)", "least_direct_gap_eV": 2.35, "least_direct_gap_at": "zone-boundary point k = (0.5, 0.5, 0)", "band_gap_with_spin_orbit_eV": 2.33}, "ground_state": {"method": "r²SCAN+rVV10", "program": "dft", "energy_above_hull_meV_per_atom": 400, "band_gap_eV": 1.71, "magnetic_order": "none"}, "notes_on_the_results": {"notes": ["The gap with spin–orbit coupling is HSE06's, less the 0.01 eV that the coupling takes from the gap in r²SCAN on this structure."]}, "run_times": {"this_property": ["HSE06 single point with band energies (20 atoms, 18 k-points, bands at 8 k-points): 32 s on 16 vCPUs (AMD EPYC).", "r²SCAN single point (20 atoms, 18 k-points): 12 s on 4 vCPUs (AMD EPYC).", "r²SCAN single point (20 atoms, 105 k-points): 14 s on 16 vCPUs (AMD EPYC).", "r²SCAN single point with band energies, 3 runs (20 atoms, 18 k-points): from 10 s (bands at 30 k-points) to 21 s (bands at 82 k-points) on 16 vCPUs (AMD EPYC), summing to 49 s.", "r²SCAN+SOC single point with band energies (20 atoms, 18 k-points, with a search for the band edges over many further k-points): 2.2 min on 16 vCPUs (AMD EPYC).", "Together these used 61 vCPU-minutes.", "Of these, the runs added for a study of the band edges with spin–orbit coupling (methods run: r²SCAN, r²SCAN+SOC) used 53 vCPU-minutes.", "A calculation may also rest on runs that weren't added for it."]}}